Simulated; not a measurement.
{"formula": "BaU2Te5", "space_group": "I4/mcm", "property": "orbital make-up of the electronic states", "method": {"name": "r²SCAN+rVV10, with Löwdin's projections of the states", "program": "our DFT code", "known_error": "In our tests on 61 crystals, our DFT code and VASP agreed within 0.05 eV on a centre and 1 point on a share nine times in ten, but another choice of orbitals often changes a share by 10 to 60% of itself, and typically moves a centre by 0.1 eV, or by 0.3 for an early metal's d and 0.7 for a metal's p."}, "notes": ["Our DFT code projects the states on free atoms' orbitals, made orthogonal by Löwdin's method, and our own script averages over energy, so counts and shares are approximate.", "A shell's centre is the mean energy of the middle 80% of its filled states, over all its element's atoms, and its marks are the means around their 10% and 90% points. Its count includes its share of the bonds, so a formally empty shell has one too.", "Energies are from the valence-band top, and states are counted down to −12 eV, or −17 for Ba 5p, U 6d, Te 5s and Te 5p. A shell may have gaps between its marks, so its centre is a mean and needn't be a level. Weight in a distant band can pull a mark far out, and the centre too.", "In reality the 5f states of U are much changed by spin–orbit coupling and by correlation, which are left out, so their figures are only a rough guide.", "The shares of the highest filled and the lowest empty state are means over any states that are degenerate with them. Those within 0.3 eV can differ, since a flatter band nearby can outweigh that state.", "The rest of the states lies in shells that aren't named, such as most elements' outer s, or in no orbital, as between the atoms. Most metals' empty p shells aren't projected on, so their neighbours' counts and shares take in part of that weight.", "The empty d shell of Ba is projected on for the shares, and not for the counts.", "The d shells of Ba and U are wide enough to take in part of the neighbours' states, so their weight in the filled states can be too high.", "These states are calculated without spin–orbit coupling, which would split Ba 5p and Te 5p, and could mix or swap the make-up of the band edges.", "The remaining notes are on the crystal's structure and ground state.", "A partly filled 5f shell has several states in r²SCAN, and a calculation can end in one that is up to 0.1 eV per atom above the lowest, with another gap and another ranking of the magnetic orders.", "The ground state's moments on uranium are the spins alone, without the orbital moments that spin–orbit coupling brings. The real moments on uranium, and their order, may be quite different, or they may vanish.", "The ground state's two gaps alone don't show whether spin–orbit coupling has inverted the bands.", "r²SCAN+rVV10 can choose the wrong magnetic order, or give one to a crystal that really has none."], "caution": "The crystal's structure or ground state is in some doubt; see the notes after the results.", "values": {"filled_shells": {"Ba 5p": {"electrons_per_atom": 6.0, "centre_eV": -13.61, "lower_mark_eV": -13.7, "upper_mark_eV": -13.1}, "U 6d": {"electrons_per_atom": 2.5, "centre_eV": null, "lower_mark_eV": null, "upper_mark_eV": -1.2}, "U 5f": {"electrons_per_atom": 2.9, "centre_eV": -0.97, "lower_mark_eV": -2.3, "upper_mark_eV": -0.5}, "Te 5s": {"electrons_per_atom": 1.7, "centre_eV": -10.79, "lower_mark_eV": -11.5, "upper_mark_eV": -9.0}, "Te 5p": {"electrons_per_atom": 4.4, "centre_eV": -2.43, "lower_mark_eV": -4.1, "upper_mark_eV": -0.8}}, "shares_within_0.3_eV_of_the_valence_band_top_percent": {"Te 5p": 59, "U 5f": 33, "U 6d": 4, "Ba 5d": 1, "the rest": 2}, "shares_within_0.3_eV_of_the_conduction_band_bottom_percent": {"U 5f": 87, "Te 5p": 7, "U 6d": 3, "Ba 5d": 1, "the rest": 1}, "shares_of_the_highest_filled_state_percent": {"Te 5p": 81, "U 5f": 16, "the rest": 3}, "shares_of_the_lowest_empty_state_percent": {"U 5f": 94, "U 6d": 2, "Ba 5d": 2, "Te 5p": 1}}, "structure": {"cell": {"a": 8.405, "c": 14.757}, "sites": [["Ba", "4a", 0, 0, 0.25], ["U", "8h", 0.1547, 0.6547, 0], ["Te", "4c", 0, 0, 0], ["Te", "16l", 0.1482, 0.6482, 0.3641]], "relaxed_in": "r²SCAN+rVV10", "starting_structure": "a calculated one from the Materials Project"}, "ground_state": {"method": "r²SCAN+rVV10", "program": "our DFT code", "energy_above_hull_meV_per_atom": 19, "magnetic_order": "antiferromagnetic", "kind_of_order_is_decided_in_this_method": false}, "notes_on_the_results": {"notes": ["Part of U 6d lies far down, among the s bands, which pull its lower mark down to −10.7 eV, and can pull its centre too, which comes out at −3.74 eV, so neither is given as a value.", "The highest energy at which Ba 5p holds most of the states is −13.54 eV, and the next band begins 1.25 eV above that.", "The remaining notes are on the crystal's structure and ground state.", "In r²SCAN+rVV10, a gap as narrow as this crystal's is often half the real one, or less."]}, "run_times": {"this_property": ["Our DFT code, r²SCAN+rVV10 single point with density of states, 2 runs (16 atoms, 4×4×4 k-mesh, 8×8×8 k-mesh for the density of states, spin-polarised): 2.7 min each on 16 vCPUs (AMD EPYC).", "Of these, the runs added for the analysis of the shells (methods run: r²SCAN+rVV10) used 43 vCPU-minutes.", "Of these, the runs added for the analysis of the band edges (methods run: r²SCAN+rVV10) used 43 vCPU-minutes.", "A calculation may also rest on runs that weren't added for it."]}}